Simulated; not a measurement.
{"material": "amorphous SiO₂/largely crystalline HfO₂ with an oxide layer of 75% Y and 25% La", "family": "dipole layers between amorphous silica and largely crystalline hafnia", "design": {"dopant": "Y", "codopant": "La", "share": 25}, "added_cations_1e14_per_cm2": {"La": 1.81, "Y": 5.44}, "method": "Learned potentials made this structure. NEP89 quenched the two films, and PET-MAD relaxed them, and then, with every mass set to 25 u, melted the middle of the stack at 5000 K, held it at 3200 K for 4.5 ps, cooled it to 1400 K in 9 ps and then to 100 K, and relaxed it. r²SCAN at 500 eV (PAW, Γ point, dipole correction) then relaxed it for up to 12 steps, towards 0.12 eV/Å. Atoms tagged 0 stayed where the potentials put them, and those tagged 2 moved as one body. The undoped stacks' and crystalline oxides' values were calculated beforehand in the DFT code, with the same PAW files. A threshold shift is the vacuum step of a blank, which is the same stack with a layer of HfO₂, less this stack's.", "check_against_measurements": "This method missed its check: for six elements, differences between mean shifts were 0.32 V off, where 0.25 was allowed and predicting no change gives 0.44. That supports a large change's direction, and not its size. The other quantities are unchecked. Measured with Y alone, in other stacks: −0.14 V for 0.1 nm of its oxide, and −0.22 V for 0.7 nm (Zheng et al., IEEE Transactions on Electron Devices, 2022).", "limits": "There is no silicon channel, gate metal or fixed charge, and the layer was put at the interface by hand. The potentials have no explicit long-range electrostatics. PET-MAD's energies favour large dipoles more than r²SCAN's do, so it probably exaggerates differences between layers. The slab's free faces can set its gap. The melt's height is fixed by an assumed volume for each oxide, which the added thickness mostly repeats.", "note": "This is one small glass. Its step scatters from glass to glass by 0.6 to 1.2 V, depending on the layer, so only the mean of many is a prediction. A state's shares are as the DFT code divides it among the atoms, and another division would give other shares.", "zero_of_the_shifts": "The blank only adds HfO₂ to HfO₂, which should shift nothing, yet its vacuum step lies 0.26 ± 0.05 V from that of the stack with no layer, for an unknown cause. So the zero of these shifts is unsure by about that much, and those from the blank were mostly more negative than the measured ones.", "threshold_shift_of_all_cells_V": {"mean": -0.357, "standard_error": 0.072, "cells": 128, "mean_from_the_stack_with_no_layer": -0.092}, "r2SCAN": {"vacuum_step_hafnia_less_silica_eV": -0.617, "slab_gap_eV": 4.192, "highest_filled_state_shares": {"Si": 0.01, "O": 0.94, "Hf": 0.01, "La": 0.01, "Y": 0.03}, "lowest_empty_state_shares": {"Si": 0.0, "O": 0.46, "Hf": 0.54, "La": 0.0, "Y": 0.0}, "threshold_shift_V": -0.923, "largest_force_left_eV_per_angstrom": 0.07, "dopants": {"La": {"effective_coordination_number": 7.01, "oxygen_bond_angstrom": 2.513, "share_of_its_oxygens_on_Si": 0.21, "share_of_its_oxygens_on_Hf": 0.64}, "Y": {"effective_coordination_number": 5.23, "oxygen_bond_angstrom": 2.235, "share_of_its_oxygens_on_Si": 0.43, "share_of_its_oxygens_on_Hf": 0.61}}, "Si_O_Si_bridges": 43, "oxygens_on_one_Si": 10, "O_O_bonds": 0}, "structure_from_the_learned_potentials": {"cell_angstrom": [10.5, 10.5, 30.0], "elements": "Si O Si O O O O Si Si Si O Si Si O O O O O Si O O O Si Si O O Si O O Si Si O Si O O O O O Si O O Si O O O O O Si Si O O O O Si Si O O O O O O Si Si O O O O Si O Si O O O Hf Hf O Hf Hf O Hf Hf O O O O O O O O O Hf Hf Hf O O O O O O O Hf Hf Hf Hf O O O O Hf O O O Hf O O Hf O O O O O Hf O O O O O Hf O O O O Hf O Hf Hf Hf Hf O O O O O Hf O La Y O O Y O Y O O O La O Y O O O Y O Y", "tags": "11111001000011011001110101010110000100111000010100101100000111001011101122211121121121111122211112121112121211111212221211212212111211111211122111111111111111111111", "positions_angstrom": [[6.761, 6.809, 10.018], [0.325, 10.107, 12.27], [3.002, 8.08, 13.28], [4.164, 8.626, 16.647], [7.569, 0.638, 10.266], [4.228, 0.771, 6.219], [3.615, 0.023, 8.574], [9.876, 6.448, 10.285], [8.544, 1.323, 6.335], [1.654, 8.799, 6.839], [7.317, 7.693, 6.316], [6.32, 3.353, 6.371], [7.266, 2.131, 16.799], [7.387, 3.192, 10.147], [10.498, 6.438, 8.76], [6.357, 5.0, 14.229], [0.152, 5.258, 11.067], [3.289, 8.769, 6.67], [4.272, 9.977, 7.189], [6.563, 8.25, 10.743], [9.642, 1.889, 11.309], [9.497, 7.968, 13.464], [1.027, 1.058, 6.05], [5.891, 2.861, 9.478], [3.034, 5.487, 8.236], [5.252, 1.748, 10.511], [7.544, 6.204, 6.959], [10.175, 7.895, 10.907], [8.376, 9.32, 8.199], [5.558, 1.327, 12.086], [8.012, 1.999, 11.1], [3.107, 3.1, 7.345], [0.102, 6.146, 7.181], [7.594, 2.522, 5.786], [7.888, 10.376, 5.919], [7.079, 1.933, 12.421], [9.104, 5.886, 6.652], [1.35, 9.315, 8.381], [1.554, 4.389, 10.867], [9.923, 10.329, 9.805], [1.712, 3.479, 12.178], [2.081, 4.222, 7.88], [1.308, 1.248, 7.656], [0.946, 4.78, 6.873], [2.177, 1.953, 5.272], [4.513, 1.959, 13.151], [8.712, 1.345, 7.98], [5.687, 8.604, 12.125], [7.343, 9.203, 6.919], [6.665, 4.953, 6.379], [9.525, 4.799, 14.056], [1.139, 9.95, 5.792], [5.623, 10.222, 12.252], [3.964, 5.377, 9.625], [8.544, 0.18, 9.103], [5.803, 9.532, 7.311], [6.145, 2.661, 7.85], [0.892, 7.412, 6.531], [7.179, 6.339, 8.538], [7.156, 3.625, 17.427], [1.473, 3.739, 9.343], [0.156, 0.6, 10.985], [2.012, 0.276, 8.767], [4.918, 3.121, 5.534], [2.858, 5.397, 10.809], [10.025, 1.533, 5.69], [1.646, 0.815, 10.292], [0.085, 8.43, 12.401], [4.777, 3.996, 9.544], [3.613, 2.255, 6.045], [5.181, 6.37, 10.028], [6.395, 7.82, 13.332], [2.068, 9.685, 22.879], [9.074, 8.013, 24.009], [0.335, 5.577, 22.401], [8.81, 8.388, 18.37], [9.112, 2.594, 21.741], [10.34, 1.063, 15.867], [9.084, 4.587, 22.906], [8.817, 8.194, 16.411], [5.606, 7.874, 20.181], [7.325, 6.768, 24.137], [0.334, 6.388, 20.256], [7.417, 3.762, 21.007], [5.573, 1.621, 23.583], [2.07, 9.702, 18.955], [7.4, 8.984, 20.612], [3.818, 6.344, 20.441], [5.993, 1.834, 15.849], [3.781, 1.125, 21.614], [3.816, 0.286, 23.416], [7.317, 0.285, 23.428], [5.572, 8.022, 24.002], [2.28, 6.854, 18.404], [5.579, 1.512, 19.99], [4.502, 5.029, 16.612], [10.086, 9.638, 15.82], [3.827, 9.208, 24.719], [2.291, 4.149, 18.372], [9.075, 1.617, 23.599], [0.489, 0.513, 19.623], [2.302, 2.361, 17.256], [3.808, 0.329, 19.677], [3.835, 5.58, 22.399], [7.328, 0.88, 17.809], [2.074, 1.621, 23.581], [7.413, 6.364, 20.492], [2.064, 7.114, 22.202], [7.07, 4.874, 19.113], [3.782, 3.641, 21.454], [2.112, 1.708, 19.854], [5.269, 4.131, 19.407], [2.055, 2.677, 21.807], [5.585, 4.594, 22.896], [7.994, 6.541, 15.648], [0.314, 0.283, 23.426], [5.565, 7.114, 22.197], [3.825, 6.766, 24.14], [8.632, 2.219, 15.933], [0.32, 9.203, 24.728], [0.44, 1.503, 17.79], [7.217, 0.367, 19.78], [7.314, 9.206, 24.728], [9.061, 5.205, 18.389], [2.084, 4.591, 22.898], [0.325, 6.762, 24.146], [9.076, 1.316, 19.892], [7.34, 5.578, 22.399], [0.308, 3.679, 21.298], [5.556, 9.668, 18.989], [3.832, 8.904, 20.605], [5.574, 9.686, 22.867], [3.969, 5.329, 18.506], [0.187, 9.056, 20.437], [0.589, 5.512, 18.088], [9.127, 7.793, 20.208], [5.528, 2.673, 21.703], [2.071, 8.017, 24.008], [3.834, 1.227, 17.812], [0.429, 1.98, 14.217], [0.356, 1.174, 21.625], [9.078, 7.11, 22.201], [9.068, 9.681, 22.882], [2.082, 7.894, 20.163], [8.207, 6.229, 10.74], [2.008, 8.598, 16.304], [5.474, 10.279, 16.814], [0.467, 4.137, 16.509], [3.256, 7.024, 14.48], [2.466, 1.168, 13.839], [7.349, 1.276, 21.682], [0.997, 4.11, 14.203], [0.138, 6.925, 16.757], [1.893, 0.643, 15.939], [2.872, 9.549, 13.985], [5.514, 6.993, 15.564], [1.533, 7.754, 12.661], [8.059, 6.241, 13.341], [7.006, 8.955, 16.131], [4.124, 8.119, 12.093], [2.838, 2.987, 15.334], [5.0, 3.548, 14.907], [5.805, 6.583, 18.565], [8.822, 4.574, 16.103]]}, "structure_after_r2SCAN": {"cell_angstrom": [10.5, 10.5, 30.0], "elements": "Si O Si O O O O Si Si Si O Si Si O O O O O Si O O O Si Si O O Si O O Si Si O Si O O O O O Si O O Si O O O O O Si Si O O O O Si Si O O O O O O Si Si O O O O Si O Si O O O Hf Hf O Hf Hf O Hf Hf O O O O O O O O O Hf Hf Hf O O O O O O O Hf Hf Hf Hf O O O O Hf O O O Hf O O Hf O O O O O Hf O O O O O Hf O O O O Hf O Hf Hf Hf Hf O O O O O Hf O La Y O O Y O Y O O O La O Y O O O Y O Y", "tags": "11111001000011011001110101010110000100111000010100101100000111001011101122211121121121111122211112121112121211111212221211212212111211111211122111111111111111111111", "positions_angstrom": [[6.769, 6.888, 9.98], [0.267, 10.214, 12.243], [3.092, 8.361, 13.103], [4.478, 9.098, 16.299], [7.619, 0.712, 10.268], [4.228, 0.771, 6.219], [3.615, 0.023, 8.574], [9.888, 6.474, 10.293], [8.544, 1.323, 6.335], [1.654, 8.799, 6.839], [7.317, 7.693, 6.316], [6.32, 3.353, 6.371], [7.601, 2.54, 16.521], [7.47, 3.289, 10.051], [10.498, 6.438, 8.76], [6.45, 5.296, 13.87], [0.199, 5.288, 11.052], [3.289, 8.769, 6.67], [4.272, 9.977, 7.189], [6.609, 8.402, 10.544], [9.731, 2.008, 11.18], [9.646, 8.174, 13.623], [1.027, 1.058, 6.05], [5.95, 2.956, 9.45], [3.034, 5.487, 8.236], [5.33, 1.855, 10.479], [7.544, 6.204, 6.959], [10.099, 7.891, 11.023], [8.376, 9.32, 8.199], [5.706, 1.479, 12.042], [8.107, 2.114, 11.01], [3.107, 3.1, 7.345], [0.102, 6.146, 7.181], [7.594, 2.522, 5.786], [7.888, 10.376, 5.919], [7.222, 2.087, 12.356], [9.104, 5.886, 6.652], [1.35, 9.315, 8.381], [1.602, 4.427, 10.812], [9.94, 10.342, 9.786], [1.889, 3.497, 12.072], [2.081, 4.222, 7.88], [1.308, 1.248, 7.656], [0.946, 4.78, 6.873], [2.177, 1.953, 5.272], [4.702, 2.173, 13.081], [8.712, 1.345, 7.98], [5.791, 8.781, 11.958], [7.343, 9.203, 6.919], [6.665, 4.953, 6.379], [9.793, 5.112, 13.91], [1.139, 9.95, 5.792], [5.759, 10.382, 12.191], [3.993, 5.452, 9.602], [8.544, 0.18, 9.103], [5.803, 9.532, 7.311], [6.145, 2.661, 7.85], [0.892, 7.412, 6.531], [7.179, 6.339, 8.538], [7.462, 4.017, 17.179], [1.472, 3.743, 9.324], [0.171, 0.663, 10.937], [2.012, 0.276, 8.767], [4.918, 3.121, 5.534], [2.873, 5.476, 10.766], [10.025, 1.533, 5.69], [1.674, 0.836, 10.278], [0.14, 8.56, 12.43], [4.85, 4.101, 9.509], [3.613, 2.255, 6.045], [5.184, 6.475, 10.019], [6.566, 8.001, 13.11], [2.425, 10.183, 22.542], [9.431, 8.511, 23.672], [0.692, 6.075, 22.063], [9.204, 8.597, 17.943], [9.467, 3.09, 21.416], [10.598, 1.395, 15.65], [9.441, 5.085, 22.569], [9.124, 8.445, 15.926], [5.956, 8.341, 19.83], [7.682, 7.266, 23.8], [0.711, 6.85, 19.938], [7.793, 4.256, 20.684], [5.93, 2.119, 23.246], [2.408, 10.15, 18.634], [7.789, 9.461, 20.229], [4.164, 6.832, 20.12], [6.35, 2.202, 15.567], [4.128, 1.614, 21.27], [4.172, 0.784, 23.079], [7.674, 0.783, 23.09], [5.929, 8.52, 23.665], [2.62, 7.297, 18.092], [5.924, 1.986, 19.635], [4.794, 5.351, 16.4], [10.413, 9.976, 15.585], [4.184, 9.706, 24.382], [2.628, 4.57, 18.19], [9.432, 2.115, 23.262], [0.819, 0.964, 19.341], [2.545, 2.782, 17.011], [4.157, 0.806, 19.331], [4.192, 6.078, 22.062], [7.722, 1.266, 17.5], [2.431, 2.119, 23.244], [7.743, 6.859, 20.154], [2.42, 7.612, 21.865], [7.43, 5.338, 18.808], [4.121, 4.134, 21.139], [2.456, 2.163, 19.498], [5.649, 4.586, 19.218], [2.41, 3.166, 21.475], [5.942, 5.092, 22.559], [8.133, 6.729, 15.485], [0.671, 0.781, 23.089], [5.922, 7.612, 21.859], [4.182, 7.264, 23.802], [8.966, 2.654, 15.675], [0.677, 9.701, 24.39], [0.699, 1.904, 17.542], [7.566, 0.852, 19.476], [7.671, 9.704, 24.39], [9.457, 5.525, 18.217], [2.441, 5.089, 22.56], [0.682, 7.26, 23.809], [9.418, 1.795, 19.607], [7.697, 6.076, 22.062], [0.666, 4.168, 20.97], [5.906, 10.121, 18.667], [4.183, 9.377, 20.271], [5.931, 10.184, 22.53], [4.3, 5.709, 18.286], [0.505, 9.518, 20.093], [0.968, 5.915, 17.861], [9.462, 8.239, 19.83], [5.879, 3.178, 21.329], [2.428, 8.515, 23.67], [4.163, 1.683, 17.474], [0.631, 2.336, 14.026], [0.722, 1.671, 21.301], [9.435, 7.608, 21.864], [9.425, 10.179, 22.544], [2.433, 8.37, 19.84], [8.209, 6.28, 10.702], [2.282, 9.014, 16.101], [5.855, 10.667, 16.492], [0.879, 4.415, 16.329], [3.399, 7.369, 14.338], [2.622, 1.53, 13.589], [7.682, 1.781, 21.354], [1.282, 4.471, 14.043], [0.433, 7.129, 16.384], [2.149, 1.049, 15.715], [2.909, 9.867, 13.685], [5.732, 7.335, 15.372], [1.623, 7.925, 12.525], [8.179, 6.367, 13.203], [7.343, 9.289, 15.784], [4.218, 8.334, 11.916], [3.069, 3.385, 15.075], [5.216, 3.855, 14.718], [6.108, 7.016, 18.23], [9.239, 4.922, 15.984]]}, "run_times": ["melt and quench of 2 cells with the learned potential PET-MAD, 64 runs (164 atoms): 2,254 to 5,238 s each on 4 vCPUs (AMD EPYC, Intel Xeon).", "r²SCAN relaxation, 128 runs (164 atoms): 128 to 759 s each on 16 vCPUs (AMD EPYC, Intel Xeon).", "HSE06 single point, 4 runs (164 atoms): 476 to 512 s each on 16 vCPUs (AMD EPYC)."]}